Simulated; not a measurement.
{"formula": "Li2ZrI6", "space_group": "R-3", "property": "one free layer's structure and bands, and the energy to peel it off the crystal", "method": {"name": "r²SCAN+rVV10, with HSE06 for the gap that is marked so", "program": "dft", "known_error": "In our tests its exfoliation energies lay within the wide scatter of measurements for three crystals and 35% under the one measurement for a fourth, the gaps of 11 monolayers were on average a fifth narrower than tunnelling spectra give on a substrate (which itself narrows them), and the ionisation energies of three dichalcogenides were within 0.15 eV of the usual values on a substrate, so that with the narrow gaps their affinities came out 0.4 to 0.6 eV too large, while wide-gap BN's ionisation energy was 1.5 eV too small. Those tests were all without HSE06."}, "notes": ["The layer's other figures leave out spin–orbit coupling.", "The shortest contact between the crystal's layers is I–I.", "The layer was relaxed with about 14 Å of vacuum between its images, keeping its symmetry, and wasn't tested for distortions or unstable vibrations. Its cell is converged to about 0.3% by its stress, with any steps made between relaxations in fixed cells.", "The space group and the ground state are the bulk crystal's, as are the sizes of the errors in the later notes, though their warnings about the method hold for the layer too.", "The remaining notes are on the crystal's structure and ground state.", "The gap of a halide in r²SCAN+rVV10 is typically 25 to 35% too narrow, by our tests.", "With spin–orbit coupling a gap in r²SCAN+rVV10 is usually too narrow, so it needn't be nearer the real one than the gap without."], "caution": "Some of these results are doubtful; see the notes after them.", "values": {"exfoliation_energy_meV_per_Å2": 12.8, "exfoliation_energy_meV_per_atom": 64, "layer_band_gap_eV": 2.12, "layer_gap_is_direct": null, "layer_least_direct_gap_eV": 2.21, "layer_least_direct_gap_at": "Γ", "layer_band_gap_hse06_eV": 2.7, "layer_band_gap_with_spin_orbit_eV": 1.77, "layer_ionisation_energy_eV": 6.58, "layer_electron_affinity_eV": 4.46, "layer_magnetic_order": "none", "layer_thickness_between_outermost_nuclei_Å": 3.35, "layer_strain_when_freed_percent": 0.0, "layer_spacing_in_the_crystal_Å": 6.79, "shortest_contact_between_layers_Å": 4.17}, "structure": {"free_layer": {"layer_group_in_its_standard_setting": "p-31m", "cell": {"a": 7.209, "b": 7.209, "gamma": 120.0}, "columns": ["element", "x", "y", "height_Å"], "atoms": [["Li", 0.3333, 0.6667, 0.0], ["Li", 0.6667, 0.3333, 0.0], ["Zr", 0.0, 0.0, 0.0], ["I", 0.0, 0.6765, -1.675], ["I", 0.3235, 0.3235, -1.675], ["I", 0.6765, 0.0, -1.675], ["I", 0.0, 0.3235, 1.675], ["I", 0.3235, 0.0, 1.675], ["I", 0.6765, 0.6765, 1.675]], "relaxed_in": "r²SCAN+rVV10"}, "bulk_crystal": {"cell": {"a": 7.209, "c": 20.374}, "sites": [["Li", "6c", 0, 0, 0.3328], ["Zr", "3a", 0, 0, 0], ["I", "18f", 0.0016, 0.3243, 0.0822]], "relaxed_in": "r²SCAN+rVV10", "starting_structure": "a calculated one, made by putting other elements into a structure from the Materials Project or the Crystallography Open Database and relaxing it with the learned potential PET-OMat"}}, "ground_state": {"method": "r²SCAN+rVV10", "program": "dft", "energy_above_hull_meV_per_atom": 0, "magnetic_order": "none"}, "notes_on_the_results": {"notes": ["The layer's gap comes out indirect, with its valence top at Γ and its conduction bottom at M, but by under 0.1 eV, too little for the method to settle.", "In HSE06, by the DFT code, at the same positions and without spin–orbit coupling, the layer's gap is 2.70 eV, indirect by 0.10 eV. The crystal's gap in HSE06 is 2.56 eV.", "In the DFT code's r²SCAN+rVV10, the layer's gap is 1.77 eV with spin–orbit coupling and 2.12 eV without."]}, "run_times": {"this_property": ["r²SCAN+rVV10 single point, 9 runs (9 atoms): from 14 s (16 k-points, cell with vacuum) to 25 s (4×4×4 k-mesh) on 4 vCPUs (Intel Xeon), summing to 2.5 min.", "r²SCAN+rVV10 relaxation in a fixed cell, 2 runs (9 atoms, 16 k-points, cell with vacuum): 17 s (4 steps) and 19 s (2 steps) on 4 vCPUs (Intel Xeon).", "r²SCAN+rVV10 single point with band energies, 4 runs (9 atoms, cell with vacuum): from 9 s (12 k-points, bands at 38 k-points) to 23 s (16 k-points, bands at 38 k-points) on 16 vCPUs, summing to 57 s.", "HSE06 single point with band energies (9 atoms, 12 k-points, bands at 4 k-points, cell with vacuum): 35 s on 16 vCPUs (AMD EPYC).", "HSE06 single point with band energies (9 atoms, 50 k-points, bands at 2 k-points): 29 s on 16 vCPUs (AMD EPYC).", "r²SCAN+rVV10+SOC single point with band energies, 2 runs (9 atoms, 12 k-points, cell with vacuum): 12 s (bands at 9 k-points) and 26 s (with a search for the band edges over many further k-points) on 16 vCPUs (Intel Xeon).", "Together these used 55 vCPU-minutes."]}}